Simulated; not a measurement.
{"material": "amorphous B₂Ti₂O₇ on 4H-SiC", "family": "amorphous insulators on GaN and silicon carbide", "design": {"channel": "4H-SiC", "host": "B", "guest": "Ti", "share": 0.5, "nitrogen": 0}, "what": "one periodic stack of amorphous B₂Ti₂O₇ and 4H-SiC(0001), with two interfaces", "formula": "Ti20B20C120H24O82Si120", "method": "Quenched from the melt with the learned potential PET-MAD, and partly relaxed in r²SCAN with the channel's inner planes held. The barriers use this stack's line-up, HSE06 edges for the channel, and dielectric-dependent PBE0 edges for the vibrating glass. The channel is two mirrored halves, whose backs are capped with hydrogen and face each other across a gap.", "check_against_measurements": {"summary": "Barriers for holes were compared with 18 photoemission values from three groups, mostly of simple oxides on GaN. A change of insulator within one group's values was 0.63 eV off, against 1.03 eV for predicting no change, but among the metal oxides alone it was hardly better than predicting no change. Barriers for electrons failed the same check (1.6 eV off, no better than no change), and oxynitrides, the interface's own dipole and the other properties are unchecked.", "properties": {"barrier for holes": {"bar": "missed, with an error in a change of 0.63 eV, where 0.5 was allowed and predicting no change gives 1.03", "least_change_taken_as_resolved": "0.65 eV"}}, "failed": {"barrier for electrons": "an error in a change of 1.63 eV, against a bar of 0.50 and 1.60 for predicting no change"}}, "known_limit": "Against 12 measured cases on GaN and SiC, ten of this method's conduction edges were within about 0.8 eV, as often high as low. MgO's was about 3 eV too low, and that of an oxide of Al and Ti 1.5 eV too high. So a change in the barrier for electrons between insulators was no better than predicting none.", "caveats": ["By our own rule, a cell is partly crystallised if its cations' strongest Bragg peak is over half a perfect crystal's. Glassy ones have 0.15 to 0.4 of it, and some lie between.", "The hybrid's gaps of these glasses can miss those of real films by about 2 eV either way. Silica's is 9.9 eV against a measured 8.9 (Afanas'ev and Stesmans, 2000), and MgO's barriers on GaN are 2.3 eV for holes and 0.1 for electrons, against a measured 1.2 and 2.8 (Supardan and colleagues, 2019)."], "quench_ps": 13.8, "partly_crystallised": false, "strongest_bragg_peak_of_the_cations": 0.229, "barriers_ev": {"electrons": 0.065, "holes": 2.97}, "r2scan_gap_at_one_k_point_ev": 1.398, "largest_force_left_ev_angstrom": 0.089, "structure_from_learned_potential": {"lattice_angstrom": [[9.228, 5.328, 0.0], [-9.228, 5.328, 0.0], [0.0, 0.0, 45.514]], "sites_fractional": [["Si", 0.0022, 0.5078, 0.6043], ["Si", 0.161, 0.8344, 0.6016], ["Si", 0.9978, 0.0029, 0.6009], ["Si", 0.163, 0.332, 0.6029], ["Si", 0.3294, 0.6715, 0.6031], ["Si", 0.3285, 0.1667, 0.602], ["Si", 0.4946, 0.4991, 0.6032], ["Si", 0.6666, 0.8376, 0.6024], ["Si", 0.4994, 0.0063, 0.6032], ["Si", 0.6692, 0.3379, 0.6029], ["Si", 0.8317, 0.6691, 0.6015], ["Si", 0.8298, 0.1659, 0.6022], ["C", 0.165, 0.6699, 0.5879], ["C", 0.3308, 0.0014, 0.5888], ["C", 0.1646, 0.1685, 0.5876], ["C", 0.3298, 0.5021, 0.5897], ["C", 0.4985, 0.837, 0.5895], ["C", 0.4989, 0.3341, 0.5895], ["C", 0.6623, 0.6664, 0.5892], ["C", 0.8323, 0.0018, 0.5874], ["C", 0.6658, 0.1703, 0.5885], ["C", 0.8343, 0.5034, 0.5888], ["C", 0.9967, 0.8361, 0.5874], ["C", 0.9981, 0.3368, 0.5901], ["Si", 0.1662, 0.6669, 0.5469], ["Si", 0.333, 0.0001, 0.5471], ["Si", 0.1662, 0.1669, 0.5466], ["Si", 0.3325, 0.5004, 0.5475], ["Si", 0.4995, 0.8341, 0.5474], ["Si", 0.4999, 0.3334, 0.5473], ["Si", 0.6656, 0.6664, 0.5472], ["Si", 0.8332, 0.0003, 0.5465], ["Si", 0.6665, 0.1673, 0.5471], ["Si", 0.8339, 0.5005, 0.5472], ["Si", 0.9994, 0.8337, 0.5465], ["Si", 0.9998, 0.3343, 0.5477], ["C", 0.1667, 0.5, 0.5331], ["C", 0.3333, 0.8333, 0.5331], ["C", 0.1667, 1.0, 0.5331], ["C", 0.3333, 0.3333, 0.5331], ["C", 0.5, 0.6667, 0.5331], ["C", 0.5, 0.1667, 0.5331], ["C", 0.6667, 0.5, 0.5331], ["C", 0.8333, 0.8333, 0.5331], ["C", 0.6667, 1.0, 0.5331], ["C", 0.8333, 0.3333, 0.5331], ["C", 0.0, 0.6667, 0.5331], ["C", 0.0, 0.1667, 0.5331], ["Si", 0.1667, 0.5, 0.4915], ["Si", 0.3333, 0.8333, 0.4915], ["Si", 0.1667, 1.0, 0.4915], ["Si", 0.3333, 0.3333, 0.4915], ["Si", 0.5, 0.6667, 0.4915], ["Si", 0.5, 0.1667, 0.4915], ["Si", 0.6667, 0.5, 0.4915], ["Si", 0.8333, 0.8333, 0.4915], ["Si", 0.6667, 1.0, 0.4915], ["Si", 0.8333, 0.3333, 0.4915], ["Si", 0.0, 0.6667, 0.4915], ["Si", 0.0, 0.1667, 0.4915], ["C", 0.1667, 0.6667, 0.4776], ["C", 0.3333, 0.0, 0.4776], ["C", 0.1667, 0.1667, 0.4776], ["C", 0.3333, 0.5, 0.4776], ["C", 0.5, 0.8333, 0.4776], ["C", 0.5, 0.3333, 0.4776], ["C", 0.6667, 0.6667, 0.4776], ["C", 0.8333, 0.0, 0.4776], ["C", 0.6667, 0.1667, 0.4776], ["C", 0.8333, 0.5, 0.4776], ["C", 0.0, 0.8333, 0.4776], ["C", 0.0, 0.3333, 0.4776], ["Si", 0.1667, 0.6667, 0.4361], ["Si", 0.3333, 0.0, 0.4361], ["Si", 0.1667, 0.1667, 0.4361], ["Si", 0.3333, 0.5, 0.4361], ["Si", 0.5, 0.8333, 0.4361], ["Si", 0.5, 0.3333, 0.4361], ["Si", 0.6667, 0.6667, 0.4361], ["Si", 0.8333, 0.0, 0.4361], ["Si", 0.6667, 0.1667, 0.4361], ["Si", 0.8333, 0.5, 0.4361], ["Si", 0.0, 0.8333, 0.4361], ["Si", 0.0, 0.3333, 0.4361], ["C", 1.0, 0.5, 0.4224], ["C", 0.1667, 0.8333, 0.4224], ["C", 0.0, 0.0, 0.4224], ["C", 0.1667, 0.3333, 0.4224], ["C", 0.3333, 0.6667, 0.4224], ["C", 0.3333, 0.1667, 0.4224], ["C", 0.5, 0.5, 0.4224], ["C", 0.6667, 0.8333, 0.4224], ["C", 0.5, 1.0, 0.4224], ["C", 0.6667, 0.3333, 0.4224], ["C", 0.8333, 0.6667, 0.4224], ["C", 0.8333, 0.1667, 0.4224], ["Si", 1.0, 0.5, 0.3808], ["Si", 0.1667, 0.8333, 0.3808], ["Si", 0.0, 0.0, 0.3808], ["Si", 0.1667, 0.3333, 0.3808], ["Si", 0.3333, 0.6667, 0.3808], ["Si", 0.3333, 0.1667, 0.3808], ["Si", 0.5, 0.5, 0.3808], ["Si", 0.6667, 0.8333, 0.3808], ["Si", 0.5, 1.0, 0.3808], ["Si", 0.6667, 0.3333, 0.3808], ["Si", 0.8333, 0.6667, 0.3808], ["Si", 0.8333, 0.1667, 0.3808], ["C", 0.1667, 0.6667, 0.367], ["C", 0.3333, 0.0, 0.367], ["C", 0.1667, 0.1667, 0.367], ["C", 0.3333, 0.5, 0.367], ["C", 0.5, 0.8333, 0.367], ["C", 0.5, 0.3333, 0.367], ["C", 0.6667, 0.6667, 0.367], ["C", 0.8333, 0.0, 0.367], ["C", 0.6667, 0.1667, 0.367], ["C", 0.8333, 0.5, 0.367], ["C", 0.0, 0.8333, 0.367], ["C", 0.0, 0.3333, 0.367], ["H", 0.1667, 0.6667, 0.3435], ["H", 0.3333, 0.0, 0.3435], ["H", 0.1667, 0.1667, 0.3435], ["H", 0.3333, 0.5, 0.3435], ["H", 0.5, 0.8333, 0.3435], ["H", 0.5, 0.3333, 0.3435], ["H", 0.6667, 0.6667, 0.3435], ["H", 0.8333, 0.0, 0.3435], ["H", 0.6667, 0.1667, 0.3435], ["H", 0.8333, 0.5, 0.3435], ["H", 0.0, 0.8333, 0.3435], ["H", 0.0, 0.3333, 0.3435], ["Si", 0.9914, 0.496, 0.0004], ["Si", 0.166, 0.8293, 0.0002], ["Si", 0.9961, 0.9973, 0.9992], ["Si", 0.1685, 0.3377, 0.0002], ["Si", 0.3261, 0.6691, 0.0012], ["Si", 0.336, 0.1684, 0.999], ["Si", 0.4917, 0.5004, 0.0004], ["Si", 0.6594, 0.8363, 0.9989], ["Si", 0.4984, 0.0006, 1.0], ["Si", 0.6633, 0.3364, 0.0005], ["Si", 0.833, 0.6754, 0.998], ["Si", 0.8309, 0.1659, 0.0018], ["C", 0.1589, 0.6626, 0.015], ["C", 0.331, 0.9998, 0.0133], ["C", 0.1652, 0.1662, 0.0119], ["C", 0.3302, 0.5039, 0.0149], ["C", 0.4954, 0.8337, 0.0144], ["C", 0.4975, 0.3358, 0.014], ["C", 0.6632, 0.6688, 0.0119], ["C", 0.8306, 0.9984, 0.0137], ["C", 0.6645, 0.169, 0.0144], ["C", 0.8291, 0.5053, 0.0131], ["C", 0.0005, 0.8345, 0.0133], ["C", 0.9992, 0.3329, 0.014], ["Si", 0.1651, 0.6657, 0.0557], ["Si", 0.3329, 1.0, 0.055], ["Si", 0.1663, 0.1662, 0.0545], ["Si", 0.3328, 0.5009, 0.0557], ["Si", 0.4995, 0.8334, 0.0554], ["Si", 0.4997, 0.3337, 0.0553], ["Si", 0.6662, 0.667, 0.0545], ["Si", 0.8328, 0.9994, 0.0552], ["Si", 0.666, 0.167, 0.0555], ["Si", 0.8326, 0.5017, 0.0549], ["Si", 0.0002, 0.8333, 0.055], ["Si", 0.0004, 0.3335, 0.0554], ["C", 0.1667, 0.5, 0.069], ["C", 0.3333, 0.8333, 0.069], ["C", 0.1667, 1.0, 0.069], ["C", 0.3333, 0.3333, 0.069], ["C", 0.5, 0.6667, 0.069], ["C", 0.5, 0.1667, 0.069], ["C", 0.6667, 0.5, 0.069], ["C", 0.8333, 0.8333, 0.069], ["C", 0.6667, 1.0, 0.069], ["C", 0.8333, 0.3333, 0.069], ["C", 0.0, 0.6667, 0.069], ["C", 0.0, 0.1667, 0.069], ["Si", 0.1667, 0.5, 0.1106], ["Si", 0.3333, 0.8333, 0.1106], ["Si", 0.1667, 1.0, 0.1106], ["Si", 0.3333, 0.3333, 0.1106], ["Si", 0.5, 0.6667, 0.1106], ["Si", 0.5, 0.1667, 0.1106], ["Si", 0.6667, 0.5, 0.1106], ["Si", 0.8333, 0.8333, 0.1106], ["Si", 0.6667, 1.0, 0.1106], ["Si", 0.8333, 0.3333, 0.1106], ["Si", 0.0, 0.6667, 0.1106], ["Si", 0.0, 0.1667, 0.1106], ["C", 0.1667, 0.6667, 0.1245], ["C", 0.3333, 0.0, 0.1245], ["C", 0.1667, 0.1667, 0.1245], ["C", 0.3333, 0.5, 0.1245], ["C", 0.5, 0.8333, 0.1245], ["C", 0.5, 0.3333, 0.1245], ["C", 0.6667, 0.6667, 0.1245], ["C", 0.8333, 0.0, 0.1245], ["C", 0.6667, 0.1667, 0.1245], ["C", 0.8333, 0.5, 0.1245], ["C", 0.0, 0.8333, 0.1245], ["C", 0.0, 0.3333, 0.1245], ["Si", 0.1667, 0.6667, 0.166], ["Si", 0.3333, 0.0, 0.166], ["Si", 0.1667, 0.1667, 0.166], ["Si", 0.3333, 0.5, 0.166], ["Si", 0.5, 0.8333, 0.166], ["Si", 0.5, 0.3333, 0.166], ["Si", 0.6667, 0.6667, 0.166], ["Si", 0.8333, 0.0, 0.166], ["Si", 0.6667, 0.1667, 0.166], ["Si", 0.8333, 0.5, 0.166], ["Si", 0.0, 0.8333, 0.166], ["Si", 0.0, 0.3333, 0.166], ["C", 1.0, 0.5, 0.1797], ["C", 0.1667, 0.8333, 0.1797], ["C", 0.0, 0.0, 0.1797], ["C", 0.1667, 0.3333, 0.1797], ["C", 0.3333, 0.6667, 0.1797], ["C", 0.3333, 0.1667, 0.1797], ["C", 0.5, 0.5, 0.1797], ["C", 0.6667, 0.8333, 0.1797], ["C", 0.5, 1.0, 0.1797], ["C", 0.6667, 0.3333, 0.1797], ["C", 0.8333, 0.6667, 0.1797], ["C", 0.8333, 0.1667, 0.1797], ["Si", 1.0, 0.5, 0.2213], ["Si", 0.1667, 0.8333, 0.2213], ["Si", 0.0, 0.0, 0.2213], ["Si", 0.1667, 0.3333, 0.2213], ["Si", 0.3333, 0.6667, 0.2213], ["Si", 0.3333, 0.1667, 0.2213], ["Si", 0.5, 0.5, 0.2213], ["Si", 0.6667, 0.8333, 0.2213], ["Si", 0.5, 1.0, 0.2213], ["Si", 0.6667, 0.3333, 0.2213], ["Si", 0.8333, 0.6667, 0.2213], ["Si", 0.8333, 0.1667, 0.2213], ["C", 0.1667, 0.6667, 0.2351], ["C", 0.3333, 0.0, 0.2351], ["C", 0.1667, 0.1667, 0.2351], ["C", 0.3333, 0.5, 0.2351], ["C", 0.5, 0.8333, 0.2351], ["C", 0.5, 0.3333, 0.2351], ["C", 0.6667, 0.6667, 0.2351], ["C", 0.8333, 0.0, 0.2351], ["C", 0.6667, 0.1667, 0.2351], ["C", 0.8333, 0.5, 0.2351], ["C", 0.0, 0.8333, 0.2351], ["C", 0.0, 0.3333, 0.2351], ["H", 0.1667, 0.6667, 0.2586], ["H", 0.3333, 0.0, 0.2586], ["H", 0.1667, 0.1667, 0.2586], ["H", 0.3333, 0.5, 0.2586], ["H", 0.5, 0.8333, 0.2586], ["H", 0.5, 0.3333, 0.2586], ["H", 0.6667, 0.6667, 0.2586], ["H", 0.8333, 0.0, 0.2586], ["H", 0.6667, 0.1667, 0.2586], ["H", 0.8333, 0.5, 0.2586], ["H", 0.0, 0.8333, 0.2586], ["H", 0.0, 0.3333, 0.2586], ["B", 0.326, 0.4237, 0.9501], ["Ti", 0.4759, 0.3179, 0.7237], ["O", 0.5577, 0.1216, 0.8005], ["O", 0.3779, 0.236, 0.8017], ["B", 0.8971, 0.8448, 0.9477], ["Ti", 0.5768, 0.3692, 0.7943], ["O", 0.1782, 0.5243, 0.8004], ["O", 0.6812, 0.7846, 0.7356], ["O", 0.3549, 0.0613, 0.9115], ["Ti", 0.7833, 0.0034, 0.6648], ["O", 0.0291, 0.8875, 0.8326], ["Ti", 0.5445, 0.0246, 0.8384], ["O", 0.3402, 0.9367, 0.7695], ["O", 0.1823, 0.6714, 0.9229], ["O", 0.9718, 0.5729, 0.8277], ["O", 0.798, 0.1932, 0.7598], ["O", 0.1451, 0.0177, 0.7902], ["O", 0.1947, 0.3559, 0.9645], ["Ti", 0.6713, 0.6719, 0.7041], ["O", 0.515, 0.3741, 0.9117], ["B", 0.1374, 0.5024, 0.7203], ["O", 0.7182, 0.4603, 0.8217], ["O", 0.977, 0.9724, 0.9631], ["O", 0.3555, 0.3497, 0.6827], ["O", 0.0749, 0.13, 0.8254], ["O", 0.5092, 0.6082, 0.683], ["O", 0.5066, 0.5728, 0.8856], ["O", 0.1686, 0.593, 0.6972], ["O", 0.0013, 0.004, 0.638], ["B", 0.8876, 0.1678, 0.7775], ["O", 0.1608, 0.3082, 0.6388], ["O", 0.2788, 0.6304, 0.8595], ["O", 0.0198, 0.5326, 0.6401], ["O", 0.8416, 0.6559, 0.8573], ["O", 0.546, 0.2348, 0.6911], ["B", 0.4552, 0.4613, 0.9052], ["O", 0.6649, 0.3347, 0.9641], ["O", 0.4987, 0.4922, 0.7352], ["O", 0.3055, 0.6765, 0.9655], ["O", 0.8796, 0.967, 0.8724], ["Ti", 0.8221, 0.3056, 0.9438], ["O", 0.7829, 0.0177, 0.9154], ["O", 0.8197, 0.8335, 0.6836], ["B", 0.2497, 0.0464, 0.8959], ["O", 0.2954, 0.4285, 0.771], ["O", 0.3071, 0.1615, 0.638], ["Ti", 0.1916, 0.1884, 0.663], ["O", 0.8256, 0.1667, 0.9658], ["O", 0.7905, 0.3693, 0.8758], ["O", 0.6505, 0.8514, 0.9635], ["O", 0.0878, 0.7921, 0.894], ["Ti", 0.1123, 0.5304, 0.8371], ["B", 0.5832, 0.7904, 0.754], ["B", 0.3275, 0.9529, 0.7398], ["O", 0.1707, 0.8046, 0.9643], ["O", 0.8786, 0.8547, 0.917], ["B", 0.0759, 0.0087, 0.8169], ["O", 0.8516, 0.3171, 0.6904], ["O", 0.479, 0.4838, 0.6389], ["O", 0.4891, 0.827, 0.9092], ["O", 0.0627, 0.3564, 0.7161], ["Ti", 0.2031, 0.2155, 0.7742], ["O", 0.4613, 0.0297, 0.7266], ["O", 0.1955, 0.9041, 0.7283], ["B", 0.9207, 0.418, 0.8898], ["O", 0.8404, 0.1217, 0.8059], ["O", 0.5808, 0.2969, 0.7549], ["Ti", 0.9225, 0.1476, 0.8424], ["O", 0.6802, 0.8543, 0.6377], ["O", 0.6394, 0.9925, 0.687], ["O", 0.2963, 0.2093, 0.7416], ["O", 0.3445, 0.953, 0.8336], ["O", 0.841, 0.6818, 0.6375], ["O", 0.0249, 0.3377, 0.8485], ["Ti", 0.1775, 0.6862, 0.6629], ["B", 0.4595, 0.53, 0.7638], ["O", 0.8428, 0.7121, 0.9617], ["Ti", 0.97, 0.838, 0.8705], ["B", 0.8425, 0.5626, 0.8359], ["Ti", 0.9662, 0.8318, 0.6603], ["O", 0.6433, 0.173, 0.9231], ["O", 0.6866, 0.3546, 0.6388], ["B", 0.1018, 0.6773, 0.9005], ["O", 0.8182, 0.1456, 0.6375], ["O", 0.1507, 0.0469, 0.8811], ["B", 0.6987, 0.2298, 0.8678], ["O", 0.0213, 0.1894, 0.7687], ["O", 0.7102, 0.5179, 0.6985], ["Ti", 0.4556, 0.7143, 0.8756], ["O", 0.9372, 0.3443, 0.912], ["O", 0.5015, 0.9975, 0.9644], ["O", 0.5547, 0.1717, 0.8624], ["O", 0.4587, 0.4884, 0.9649], ["Ti", 0.4895, 0.0257, 0.6789], ["O", 0.0408, 0.761, 0.6893], ["O", 0.0295, 0.5545, 0.8826], ["Ti", 0.5008, 0.2233, 0.9336], ["B", 0.8456, 0.9528, 0.9021], ["Ti", 0.335, 0.0373, 0.8011], ["B", 0.1417, 0.897, 0.7007], ["Ti", 0.5985, 0.0878, 0.7604], ["O", 0.504, 0.0301, 0.6386], ["B", 0.2167, 0.5071, 0.7731], ["O", 0.4718, 0.6688, 0.7655], ["O", 0.3178, 0.8733, 0.6807], ["O", 0.1381, 0.8249, 0.6373], ["Ti", 0.727, 0.3758, 0.6776], ["O", 0.3133, 0.6778, 0.6389], ["O", 0.5446, 0.8585, 0.8481], ["B", 0.444, 0.4799, 0.6676], ["O", 0.7457, 0.1354, 0.8589], ["O", 0.3291, 0.429, 0.9205], ["O", 0.5455, 0.5106, 0.7857], ["O", 0.9625, 0.4697, 0.9652], ["B", 0.22, 0.7205, 0.9508], ["O", 0.5953, 0.9205, 0.7622], ["O", 0.954, 0.1549, 0.6857], ["O", 0.181, 0.5537, 0.7485], ["B", 0.9539, 0.2747, 0.6964], ["O", 0.142, 0.0121, 0.6864], ["O", 0.3642, 0.1835, 0.9636], ["Ti", 0.6101, 0.9588, 0.9353]]}, "structure_after_r2scan": {"lattice_angstrom": [[9.228, 5.328, 0.0], [-9.228, 5.328, 0.0], [0.0, 0.0, 45.514]], "sites_fractional": [["Si", 0.0041, 0.5053, 0.6044], ["Si", 0.1649, 0.8321, 0.6013], ["Si", 0.9998, 0.9996, 0.6007], ["Si", 0.1657, 0.3299, 0.6027], ["Si", 0.332, 0.6681, 0.6024], ["Si", 0.3302, 0.1644, 0.6019], ["Si", 0.4974, 0.4974, 0.6027], ["Si", 0.6691, 0.8343, 0.6019], ["Si", 0.5025, 0.004, 0.6028], ["Si", 0.6717, 0.3353, 0.6023], ["Si", 0.8343, 0.6668, 0.6013], ["Si", 0.8325, 0.163, 0.6021], ["C", 0.1671, 0.6673, 0.5879], ["C", 0.3336, 0.9997, 0.5889], ["C", 0.1661, 0.1661, 0.5875], ["C", 0.3322, 0.4997, 0.5893], ["C", 0.5008, 0.8347, 0.5894], ["C", 0.5009, 0.332, 0.5895], ["C", 0.6648, 0.6642, 0.589], ["C", 0.8345, 0.9995, 0.5872], ["C", 0.6685, 0.1682, 0.5884], ["C", 0.8365, 0.5014, 0.5887], ["C", 0.9998, 0.8338, 0.5874], ["C", 0.0002, 0.3346, 0.5902], ["Si", 0.1664, 0.6664, 0.5468], ["Si", 0.3334, 0.9998, 0.547], ["Si", 0.1663, 0.1665, 0.5465], ["Si", 0.3328, 0.4999, 0.5473], ["Si", 0.5, 0.8337, 0.5473], ["Si", 0.5002, 0.3329, 0.5473], ["Si", 0.6661, 0.666, 0.5471], ["Si", 0.8336, 0.9999, 0.5464], ["Si", 0.667, 0.167, 0.547], ["Si", 0.8344, 0.5002, 0.5471], ["Si", 0.9999, 0.8334, 0.5464], ["Si", 0.0001, 0.3339, 0.5477], ["C", 0.1667, 0.5, 0.5331], ["C", 0.3333, 0.8333, 0.5331], ["C", 0.1667, 1.0, 0.5331], ["C", 0.3333, 0.3333, 0.5331], ["C", 0.5, 0.6667, 0.5331], ["C", 0.5, 0.1667, 0.5331], ["C", 0.6667, 0.5, 0.5331], ["C", 0.8333, 0.8333, 0.5331], ["C", 0.6667, 1.0, 0.5331], ["C", 0.8333, 0.3333, 0.5331], ["C", 0.0, 0.6667, 0.5331], ["C", 0.0, 0.1667, 0.5331], ["Si", 0.1667, 0.5, 0.4915], ["Si", 0.3333, 0.8333, 0.4915], ["Si", 0.1667, 1.0, 0.4915], ["Si", 0.3333, 0.3333, 0.4915], ["Si", 0.5, 0.6667, 0.4915], ["Si", 0.5, 0.1667, 0.4915], ["Si", 0.6667, 0.5, 0.4915], ["Si", 0.8333, 0.8333, 0.4915], ["Si", 0.6667, 1.0, 0.4915], ["Si", 0.8333, 0.3333, 0.4915], ["Si", 0.0, 0.6667, 0.4915], ["Si", 0.0, 0.1667, 0.4915], ["C", 0.1667, 0.6667, 0.4776], ["C", 0.3333, 0.0, 0.4776], ["C", 0.1667, 0.1667, 0.4776], ["C", 0.3333, 0.5, 0.4776], ["C", 0.5, 0.8333, 0.4776], ["C", 0.5, 0.3333, 0.4776], ["C", 0.6667, 0.6667, 0.4776], ["C", 0.8333, 0.0, 0.4776], ["C", 0.6667, 0.1667, 0.4776], ["C", 0.8333, 0.5, 0.4776], ["C", 0.0, 0.8333, 0.4776], ["C", 0.0, 0.3333, 0.4776], ["Si", 0.1667, 0.6667, 0.4361], ["Si", 0.3333, 0.0, 0.4361], ["Si", 0.1667, 0.1667, 0.4361], ["Si", 0.3333, 0.5, 0.4361], ["Si", 0.5, 0.8333, 0.4361], ["Si", 0.5, 0.3333, 0.4361], ["Si", 0.6667, 0.6667, 0.4361], ["Si", 0.8333, 0.0, 0.4361], ["Si", 0.6667, 0.1667, 0.4361], ["Si", 0.8333, 0.5, 0.4361], ["Si", 0.0, 0.8333, 0.4361], ["Si", 0.0, 0.3333, 0.4361], ["C", 1.0, 0.5, 0.4224], ["C", 0.1667, 0.8333, 0.4224], ["C", 0.0, 0.0, 0.4224], ["C", 0.1667, 0.3333, 0.4224], ["C", 0.3333, 0.6667, 0.4224], ["C", 0.3333, 0.1667, 0.4224], ["C", 0.5, 0.5, 0.4224], ["C", 0.6667, 0.8333, 0.4224], ["C", 0.5, 1.0, 0.4224], ["C", 0.6667, 0.3333, 0.4224], ["C", 0.8333, 0.6667, 0.4224], ["C", 0.8333, 0.1667, 0.4224], ["Si", 1.0, 0.5, 0.3808], ["Si", 0.1667, 0.8333, 0.3808], ["Si", 0.0, 0.0, 0.3808], ["Si", 0.1667, 0.3333, 0.3808], ["Si", 0.3333, 0.6667, 0.3808], ["Si", 0.3333, 0.1667, 0.3808], ["Si", 0.5, 0.5, 0.3808], ["Si", 0.6667, 0.8333, 0.3808], ["Si", 0.5, 1.0, 0.3808], ["Si", 0.6667, 0.3333, 0.3808], ["Si", 0.8333, 0.6667, 0.3808], ["Si", 0.8333, 0.1667, 0.3808], ["C", 0.1667, 0.6667, 0.367], ["C", 0.3333, 0.0, 0.367], ["C", 0.1667, 0.1667, 0.367], ["C", 0.3333, 0.5, 0.367], ["C", 0.5, 0.8333, 0.367], ["C", 0.5, 0.3333, 0.367], ["C", 0.6667, 0.6667, 0.367], ["C", 0.8333, 0.0, 0.367], ["C", 0.6667, 0.1667, 0.367], ["C", 0.8333, 0.5, 0.367], ["C", 0.0, 0.8333, 0.367], ["C", 0.0, 0.3333, 0.367], ["H", 0.1667, 0.6667, 0.3435], ["H", 0.3333, 0.0, 0.3435], ["H", 0.1667, 0.1667, 0.3435], ["H", 0.3333, 0.5, 0.3435], ["H", 0.5, 0.8333, 0.3435], ["H", 0.5, 0.3333, 0.3435], ["H", 0.6667, 0.6667, 0.3435], ["H", 0.8333, 0.0, 0.3435], ["H", 0.6667, 0.1667, 0.3435], ["H", 0.8333, 0.5, 0.3435], ["H", 0.0, 0.8333, 0.3435], ["H", 0.0, 0.3333, 0.3435], ["Si", 0.9941, 0.4951, 0.0005], ["Si", 0.168, 0.8273, 0.9998], ["Si", 0.9983, 0.9956, 0.9991], ["Si", 0.1707, 0.3363, 1.0], ["Si", 0.3293, 0.6675, 0.0015], ["Si", 0.338, 0.1665, 0.9987], ["Si", 0.4941, 0.499, 0.0003], ["Si", 0.6621, 0.8351, 0.999], ["Si", 0.5008, 0.9996, 0.9996], ["Si", 0.6662, 0.3345, 0.0004], ["Si", 0.8351, 0.6734, 0.9981], ["Si", 0.8333, 0.1642, 0.002], ["C", 0.1612, 0.6615, 0.0149], ["C", 0.3328, 0.9981, 0.0128], ["C", 0.1671, 0.1649, 0.0116], ["C", 0.3322, 0.5023, 0.0149], ["C", 0.4981, 0.8333, 0.0142], ["C", 0.4999, 0.3344, 0.0137], ["C", 0.6651, 0.6675, 0.0117], ["C", 0.833, 0.9972, 0.0136], ["C", 0.6668, 0.1675, 0.0142], ["C", 0.8311, 0.5038, 0.013], ["C", 0.0029, 0.833, 0.0132], ["C", 0.0013, 0.3316, 0.0139], ["Si", 0.1652, 0.6654, 0.0557], ["Si", 0.3331, 0.9995, 0.0548], ["Si", 0.1666, 0.1658, 0.0545], ["Si", 0.333, 0.5006, 0.0557], ["Si", 0.4999, 0.8334, 0.0553], ["Si", 0.5001, 0.3334, 0.0552], ["Si", 0.6663, 0.6667, 0.0545], ["Si", 0.8332, 0.9992, 0.0552], ["Si", 0.6662, 0.1666, 0.0554], ["Si", 0.8328, 0.5014, 0.0549], ["Si", 0.0008, 0.833, 0.0549], ["Si", 0.0008, 0.3333, 0.0554], ["C", 0.1667, 0.5, 0.069], ["C", 0.3333, 0.8333, 0.069], ["C", 0.1667, 1.0, 0.069], ["C", 0.3333, 0.3333, 0.069], ["C", 0.5, 0.6667, 0.069], ["C", 0.5, 0.1667, 0.069], ["C", 0.6667, 0.5, 0.069], ["C", 0.8333, 0.8333, 0.069], ["C", 0.6667, 1.0, 0.069], ["C", 0.8333, 0.3333, 0.069], ["C", 0.0, 0.6667, 0.069], ["C", 0.0, 0.1667, 0.069], ["Si", 0.1667, 0.5, 0.1106], ["Si", 0.3333, 0.8333, 0.1106], ["Si", 0.1667, 1.0, 0.1106], ["Si", 0.3333, 0.3333, 0.1106], ["Si", 0.5, 0.6667, 0.1106], ["Si", 0.5, 0.1667, 0.1106], ["Si", 0.6667, 0.5, 0.1106], ["Si", 0.8333, 0.8333, 0.1106], ["Si", 0.6667, 1.0, 0.1106], ["Si", 0.8333, 0.3333, 0.1106], ["Si", 0.0, 0.6667, 0.1106], ["Si", 0.0, 0.1667, 0.1106], ["C", 0.1667, 0.6667, 0.1245], ["C", 0.3333, 0.0, 0.1245], ["C", 0.1667, 0.1667, 0.1245], ["C", 0.3333, 0.5, 0.1245], ["C", 0.5, 0.8333, 0.1245], ["C", 0.5, 0.3333, 0.1245], ["C", 0.6667, 0.6667, 0.1245], ["C", 0.8333, 0.0, 0.1245], ["C", 0.6667, 0.1667, 0.1245], ["C", 0.8333, 0.5, 0.1245], ["C", 0.0, 0.8333, 0.1245], ["C", 0.0, 0.3333, 0.1245], ["Si", 0.1667, 0.6667, 0.166], ["Si", 0.3333, 0.0, 0.166], ["Si", 0.1667, 0.1667, 0.166], ["Si", 0.3333, 0.5, 0.166], ["Si", 0.5, 0.8333, 0.166], ["Si", 0.5, 0.3333, 0.166], ["Si", 0.6667, 0.6667, 0.166], ["Si", 0.8333, 0.0, 0.166], ["Si", 0.6667, 0.1667, 0.166], ["Si", 0.8333, 0.5, 0.166], ["Si", 0.0, 0.8333, 0.166], ["Si", 0.0, 0.3333, 0.166], ["C", 1.0, 0.5, 0.1797], ["C", 0.1667, 0.8333, 0.1797], ["C", 0.0, 0.0, 0.1797], ["C", 0.1667, 0.3333, 0.1797], ["C", 0.3333, 0.6667, 0.1797], ["C", 0.3333, 0.1667, 0.1797], ["C", 0.5, 0.5, 0.1797], ["C", 0.6667, 0.8333, 0.1797], ["C", 0.5, 1.0, 0.1797], ["C", 0.6667, 0.3333, 0.1797], ["C", 0.8333, 0.6667, 0.1797], ["C", 0.8333, 0.1667, 0.1797], ["Si", 1.0, 0.5, 0.2213], ["Si", 0.1667, 0.8333, 0.2213], ["Si", 0.0, 0.0, 0.2213], ["Si", 0.1667, 0.3333, 0.2213], ["Si", 0.3333, 0.6667, 0.2213], ["Si", 0.3333, 0.1667, 0.2213], ["Si", 0.5, 0.5, 0.2213], ["Si", 0.6667, 0.8333, 0.2213], ["Si", 0.5, 1.0, 0.2213], ["Si", 0.6667, 0.3333, 0.2213], ["Si", 0.8333, 0.6667, 0.2213], ["Si", 0.8333, 0.1667, 0.2213], ["C", 0.1667, 0.6667, 0.2351], ["C", 0.3333, 0.0, 0.2351], ["C", 0.1667, 0.1667, 0.2351], ["C", 0.3333, 0.5, 0.2351], ["C", 0.5, 0.8333, 0.2351], ["C", 0.5, 0.3333, 0.2351], ["C", 0.6667, 0.6667, 0.2351], ["C", 0.8333, 0.0, 0.2351], ["C", 0.6667, 0.1667, 0.2351], ["C", 0.8333, 0.5, 0.2351], ["C", 0.0, 0.8333, 0.2351], ["C", 0.0, 0.3333, 0.2351], ["H", 0.1667, 0.6667, 0.2586], ["H", 0.3333, 0.0, 0.2586], ["H", 0.1667, 0.1667, 0.2586], ["H", 0.3333, 0.5, 0.2586], ["H", 0.5, 0.8333, 0.2586], ["H", 0.5, 0.3333, 0.2586], ["H", 0.6667, 0.6667, 0.2586], ["H", 0.8333, 0.0, 0.2586], ["H", 0.6667, 0.1667, 0.2586], ["H", 0.8333, 0.5, 0.2586], ["H", 0.0, 0.8333, 0.2586], ["H", 0.0, 0.3333, 0.2586], ["B", 0.3299, 0.418, 0.9502], ["Ti", 0.5183, 0.3139, 0.7235], ["O", 0.5859, 0.1059, 0.7994], ["O", 0.4092, 0.2189, 0.7999], ["B", 0.9052, 0.8405, 0.9478], ["Ti", 0.6092, 0.3513, 0.7942], ["O", 0.2102, 0.5126, 0.7998], ["O", 0.7061, 0.7772, 0.7355], ["O", 0.3682, 0.0491, 0.9113], ["Ti", 0.8005, 0.9941, 0.6631], ["O", 0.0485, 0.8771, 0.8318], ["Ti", 0.5715, 0.006, 0.8377], ["O", 0.3572, 0.9162, 0.7685], ["O", 0.1905, 0.6619, 0.9232], ["O", 0.0051, 0.5691, 0.8264], ["O", 0.8293, 0.1745, 0.7579], ["O", 0.1736, 0.0053, 0.7898], ["O", 0.1978, 0.3528, 0.9642], ["Ti", 0.69, 0.6607, 0.7041], ["O", 0.5235, 0.3616, 0.9122], ["B", 0.1632, 0.4913, 0.7196], ["O", 0.7521, 0.4416, 0.8212], ["O", 0.981, 0.969, 0.9629], ["O", 0.3642, 0.3462, 0.6819], ["O", 0.1089, 0.1244, 0.8246], ["O", 0.529, 0.6025, 0.6834], ["O", 0.5239, 0.5685, 0.888], ["O", 0.1851, 0.5812, 0.6968], ["O", 0.0015, 0.9959, 0.6379], ["B", 0.9222, 0.1541, 0.776], ["O", 0.1668, 0.3067, 0.6386], ["O", 0.3008, 0.6265, 0.8597], ["O", 0.0216, 0.529, 0.6405], ["O", 0.8654, 0.6432, 0.8557], ["O", 0.57, 0.2246, 0.6906], ["B", 0.4662, 0.4511, 0.9066], ["O", 0.6706, 0.329, 0.9638], ["O", 0.5318, 0.4864, 0.7352], ["O", 0.3124, 0.675, 0.9657], ["O", 0.9003, 0.9598, 0.8717], ["Ti", 0.8326, 0.3051, 0.9442], ["O", 0.7913, 0.0068, 0.9135], ["O", 0.8333, 0.8226, 0.6834], ["B", 0.2646, 0.0346, 0.8954], ["O", 0.3295, 0.4157, 0.7713], ["O", 0.3065, 0.156, 0.6378], ["Ti", 0.1961, 0.1886, 0.6635], ["O", 0.8296, 0.1619, 0.9655], ["O", 0.8135, 0.355, 0.874], ["O", 0.6559, 0.8512, 0.9633], ["O", 0.1053, 0.7811, 0.892], ["Ti", 0.1411, 0.521, 0.8363], ["B", 0.6108, 0.7776, 0.7551], ["B", 0.3508, 0.9431, 0.739], ["O", 0.174, 0.7996, 0.9638], ["O", 0.8938, 0.8495, 0.9167], ["B", 0.1047, 0.0004, 0.8164], ["O", 0.8732, 0.3068, 0.6895], ["O", 0.4841, 0.4833, 0.6384], ["O", 0.4988, 0.8258, 0.9097], ["O", 0.084, 0.3455, 0.7154], ["Ti", 0.2387, 0.2044, 0.7731], ["O", 0.4868, 0.0183, 0.7266], ["O", 0.2217, 0.9052, 0.7272], ["B", 0.9406, 0.4078, 0.8894], ["O", 0.8746, 0.11, 0.8044], ["O", 0.6192, 0.289, 0.7543], ["Ti", 0.953, 0.1383, 0.8415], ["O", 0.6871, 0.8469, 0.6373], ["O", 0.6585, 0.9822, 0.6865], ["O", 0.3358, 0.2023, 0.741], ["O", 0.3714, 0.931, 0.832], ["O", 0.8488, 0.6784, 0.6373], ["O", 0.053, 0.328, 0.8478], ["Ti", 0.1869, 0.6777, 0.6634], ["B", 0.4936, 0.5176, 0.7644], ["O", 0.847, 0.7078, 0.9617], ["Ti", 0.9871, 0.827, 0.8696], ["B", 0.8729, 0.5512, 0.8351], ["Ti", 0.982, 0.8262, 0.6596], ["O", 0.6573, 0.1683, 0.9225], ["O", 0.6939, 0.3484, 0.6384], ["B", 0.1171, 0.6657, 0.8996], ["O", 0.8241, 0.1386, 0.6374], ["O", 0.1688, 0.0356, 0.8796], ["B", 0.7227, 0.2154, 0.8662], ["O", 0.056, 0.1771, 0.7671], ["O", 0.7234, 0.4997, 0.6984], ["Ti", 0.4737, 0.7084, 0.8782], ["O", 0.9513, 0.339, 0.913], ["O", 0.5086, 0.0014, 0.9637], ["O", 0.5773, 0.1519, 0.8614], ["O", 0.4624, 0.4866, 0.9648], ["Ti", 0.5081, 0.0137, 0.6784], ["O", 0.0585, 0.7571, 0.6895], ["O", 0.0493, 0.5431, 0.8815], ["Ti", 0.5081, 0.2112, 0.9349], ["B", 0.8604, 0.9458, 0.9014], ["Ti", 0.3604, 0.0184, 0.8001], ["B", 0.1564, 0.8949, 0.7007], ["Ti", 0.6304, 0.0761, 0.7596], ["O", 0.5131, 0.0255, 0.6384], ["B", 0.2506, 0.4949, 0.7727], ["O", 0.5063, 0.6557, 0.7678], ["O", 0.3359, 0.8612, 0.6802], ["O", 0.1466, 0.8214, 0.6372], ["Ti", 0.7495, 0.3667, 0.676], ["O", 0.3172, 0.67, 0.6383], ["O", 0.5736, 0.8445, 0.8495], ["B", 0.4549, 0.4755, 0.6674], ["O", 0.7736, 0.1262, 0.856], ["O", 0.3363, 0.417, 0.9204], ["O", 0.5801, 0.493, 0.7854], ["O", 0.9683, 0.4697, 0.9651], ["B", 0.2252, 0.7156, 0.951], ["O", 0.6171, 0.9055, 0.7633], ["O", 0.9804, 0.15, 0.6834], ["O", 0.218, 0.5404, 0.7475], ["B", 0.9769, 0.2668, 0.6953], ["O", 0.1535, 0.0064, 0.6863], ["O", 0.3682, 0.1788, 0.9632], ["Ti", 0.6242, 0.9622, 0.9356]]}, "definitions": "The barrier for holes is the channel's valence edge less the insulator's, and that for electrons is the insulator's conduction edge less the channel's. By our own rule, the glass's valence edge passes over one filled level for every 20 anions, which in oxides usually puts it 0.2 to 0.7 eV under the highest, and with nitrogen can put it further. Its conduction edge passes over up to as many empty levels that are spread over fewer than ten atoms.", "run_times": ["r²SCAN and HSE06 on the channel's crystal (8 atoms): 8 s on 16 vCPUs (Intel Xeon).", "melt, quench and vibrations of the glass with PET-MAD, 6 runs (110 atoms): 1,914 to 2,860 s each on 4 vCPUs (AMD EPYC).", "r²SCAN relaxation of the glass in the DFT code, 6 runs (110 atoms): 242 to 987 s each on 16 vCPUs (AMD EPYC, Intel Xeon).", "levels of the glass in the DFT code, once with HSE06 and twice with dielectric-dependent PBE0, 6 runs (110 atoms): 272 to 730 s each on 16 vCPUs (AMD EPYC, Intel Xeon).", "melt and quench of the insulator on the channel with PET-MAD, 10 runs (290 atoms): 755 to 3,116 s each on 16 vCPUs (AMD EPYC, Intel Xeon).", "r²SCAN relaxation of the stack in the DFT code, 10 runs (386 atoms): 198 to 792 s each on 16 vCPUs (Intel Xeon)."]}